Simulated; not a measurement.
{"formula": "BS", "space_group": "R-3m", "property": "point defect", "of": {"defect": "F on S's site"}, "method": {"name": "r²SCAN+rVV10 supercell at one k-point, searched from several starting structures in PBEsol, corrected for its size, and set against HSE06's band edges", "program": "VASP 6.6.1, with our DFT code for the band edges and the permittivity, and pydefect 0.10.1 for the correction", "known_error": "Twenty donors' levels were 0.15 eV from measured ones on average, but the seven deeper than 0.1 eV were 0.4 off and the worst 1.4; formation energies were 0.5 eV off for Schottky and Frenkel pairs, nearly all in halides, and a like calculation of neutral oxygen vacancies was 0.8 eV off."}, "notes": ["Charges from +1 to −1 were calculated, in a supercell of 64 atoms whose images lie 9.8 Å apart. There, at one mean-value k-point, away from Γ, VASP relaxed nine defect structures with PBEsol, and then, with r²SCAN+rVV10, the best at each charge that the defect held. A relaxation stops, often at its first step in the second functional, once it is predicted to gain under 4 meV more in the first or 8 meV in the second, and that gain is counted. One that runs out of steps may have up to 50 meV left. The size correction (after Kumagai and Oba) uses a static permittivity of 4.0 to 7.6 by axis.", "F₂ is taken as no richer than at 1000 K and 1 bar, and all else is at 0 K.", "The remaining notes are on the crystal's structure and ground state.", "The gap in r²SCAN+rVV10 is typically 20 to 30% too narrow, by our tests."], "caution": "Some of these results are doubtful; see the notes after them.", "values": {"host_band_gap_eV": 2.96, "stable_charges": [1, 0, -1], "transition_levels": [{"charges": "+1/0", "above_valence_band_eV": 1.0, "below_conduction_band_eV": 1.96}, {"charges": "0/-1", "above_valence_band_eV": 2.05, "below_conduction_band_eV": 0.9}], "formation_energy_with_fermi_level_at_valence_band_top_eV": {"+1": 2.42, "0": 3.42, "-1": 5.47}, "formation_energy_with_fermi_level_in_mid_gap_eV": 3.42, "growth_for_these_energies": {"favours_the_defect": "most", "chemical_potentials_from_elements_at_0_K_eV": {"F": -3.94, "S": -0.73}, "in_equilibrium_with": ["solid B₆S from our own calculations", "solid BF₃ from the Materials Project"]}, "unpaired_electrons": {"+1": 0, "0": 1, "-1": 0}, "capture_of_a_carrier": {"charge_before": 1, "captures": "electron", "zero_phonon_line_eV": 1.95, "relaxation_energy_eV": 0.21, "mean_phonon_energy_meV": 60, "huang_rhys_factor": 3.5, "classical_barrier_to_nonradiative_capture_eV": 3.7, "emission_peak_if_radiative_eV": 1.75, "emission_width_at_300_K_eV": 0.29}}, "structure": {"cell": {"a": 3.05, "c": 20.446}, "sites": [["B", "6c", 0, 0, 0.0415], ["S", "6c", 0, 0, 0.251]], "relaxed_in": "r²SCAN+rVV10", "starting_structure": "a calculated one from the Open Quantum Materials Database"}, "ground_state": {"method": "r²SCAN+rVV10", "program": "our DFT code", "energy_above_hull_meV_per_atom": 0, "magnetic_order": "none"}, "notes_on_the_results": {"notes": ["Aligned by the mean electrostatic potential, HSE06's valence-band top lies 0.46 eV below r²SCAN+rVV10's, and its conduction-band bottom 0.24 eV above r²SCAN+rVV10's, whose gap is 2.26 eV with the supercell's settings. Unless it is said below, a deep level stays put while those edges move, so its depth changes by that edge's shift.", "At a charge of +1, it has 1 B at 1.46 Å, where S had 3 B at 1.95 Å (of which 2 B are now 2.38 Å away), and lies 0.5 Å off the site. At a charge of 0, with one unpaired electron and 59% of the atoms' spin on two B, it has 1 B at 1.44 Å, where S had 3 B at 1.95 Å (of which 2 B are now 2.44 Å away), and lies 0.5 Å off the site. At a charge of −1, it has 1 B at 1.41 Å, where S had 3 B at 1.95 Å (of which 2 B are now 2.60 Å away), and lies 0.8 Å off the site.", "At a charge of +1 the defect can capture an electron from the conduction-band bottom, which frees 1.95 eV. The atoms then move, by 1.2 amu^½ Å in mass-weighted distance, and give 0.21 eV to phonons, so the emission peaks at 1.75 eV. Of that relaxation, 0.02 eV is the correction for the cell's size, mostly for the ions' polarisation beyond it. The motion and its forces are only those within the cell. By the forces that set off that motion, the phonons' mean energy is 60 meV, and so the Huang–Rhys factor is 3.5. That makes the band 0.26 eV wide at half its height in the cold, and 0.29 eV at 300 K. The two states' parabolas cross 3.7 eV up, which is the classical barrier to capture without light. Any error in HSE06's gap passes into these energies. Stiff modes rule the phonons' mean energy, so the Huang–Rhys factor is a lower bound. In our tests in GaN, this method's emission peaks were 0.15 to 0.9 eV too low.", "Only the nearest neighbours are listed, so longer bonds may be left out. HSE06 often makes so wide a gap too narrow, by a few tenths of an eV or, in the widest, by over 2 eV, so levels may lie further from one edge or both than is given, and one just inside the true gap may be missed. The edges' error also passes into the formation energies of charged states, and of those with a shallow or localised carrier."]}, "run_times": {"this_property": ["Our DFT code, r²SCAN single point, 2 runs (4 atoms): 2 s (200 k-points) and 3 s (722 k-points) on 4 vCPUs (Intel Xeon 6975P-C).", "Our DFT code, r²SCAN single point with band energies, 3 runs (4 atoms): from 5 s (200 k-points, bands at 34 k-points) to 12 s (200 k-points, bands at 105 k-points) on 4 vCPUs, summing to 22 s.", "Our DFT code, HSE06 single point with band energies (4 atoms, 200 k-points, bands at 3 k-points): 14 s on 16 vCPUs (AMD EPYC).", "Our DFT code, r²SCAN DFPT Γ-point phonons, permittivity and Born charges with their ground state (4 atoms, 200 k-points, further k-points of its own for the field's response): 16 s on 4 vCPUs (AMD EPYC).", "pydefect, finite-size charge corrections, 8 runs: 2 to 3 s each on 4 vCPUs (AMD EPYC), summing to 22 s.", "Its runs, timed or not, include those on the perfect crystal, and any on an element, but not those behind its hull of competing phases."]}}